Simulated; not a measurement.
{"property": "core-level binding energies and their shifts (XPS)", "surface": "α-cristobalite SiO₂(101) with 4.9 single silanols per nm²", "species": "What this step leaves on the surface.", "step": "Hydrogen abstraction by a radical, on α-cristobalite SiO₂(101) with 4.9 single silanols per nm²: first Ga(NMe₂)₃ monomer binds at O–H and loses NMe₂ as HNMe₂; and in this step the radical H takes a hydrogen from the grafted group's NMe₂", "equation": "O–Ga(NMe₂)₂* + H → O–Ga(NMe₂)(NMeCH₂)* + H₂", "notation": "A star marks what is bound to the surface. The atoms before a grafted atom count the surface's hydrogens that its ligands have taken, and it may be bonded to more. NMe₂ is dimethylamido.", "molecules": ["Ga(NMe₂)₃, tris(dimethylamido)gallium", "H, hydrogen atom"], "structure_from": "r²SCAN+rVV10 in our DFT code relaxed it, after a search with a learned potential. Nothing here shows that the step occurs, and the product may have lower forms.", "series": ["Core levels after a step on α-cristobalite SiO₂(101) with 4.9 single silanols per nm²: first M(NMe₂)₃ binds at O–H and loses NMe₂ as HNMe₂; and in this step the radical H takes a hydrogen from the grafted group's NMe₂, changing the central atom M", "Core levels after a step on α-cristobalite SiO₂(101) with 4.9 single silanols per nm²: first GaL₃ binds at O–H and loses L as HL; and in this step the radical H takes a hydrogen from the grafted group's L, changing the ligand L", "Core levels after a step on α-cristobalite SiO₂(101) with 4.9 single silanols per nm²: first Ga(NMe₂)₃ monomer binds at O–H and loses NMe₂ as HNMe₂; and in this step the radical R takes a hydrogen from the grafted group's NMe₂, changing the radical R"], "slab": "The slab was cut from the bulk crystal, with two sheets of tetrahedra. Its lowest layers are held at the bulk's places, and their cut bonds are capped with H. Its top was annealed with the learned potential PET-MAD-S 1.6, and r²SCAN+rVV10 then chose among several forms. Here its cell has 64 O, 32 Si, 26 H, Ga, 4 C and 2 N in all, on 1.63 nm², which makes 0.61 of the added species per nm².", "definition": "A binding energy is the energy that takes one electron out of that atom's core shell, with the other electrons relaxed and the nuclei held, as in the main line of an X-ray photoelectron spectrum (XPS). It counts from the clean face's vacuum level, with the substrate's own lines held where they are on the clean face, as spectra are aligned in practice. A measured spectrum counts from the sample's Fermi level, and so lies several eV lower, so it's the distances between the lines here, the substrate's included, that compare with one. A shift is this line less the other, so that a positive one is a higher binding energy. Its initial-state part is the change in the depth of the shell's Kohn–Sham level without a hole, and its final-state part is the rest, which is negative where the hole is better screened. Satellites, multiplets and vibrations are left out.", "method": "Plane-wave PAW DFT in VASP 6.6.1, in r²SCAN, HSE06 and PBEsol, all on that one structure, with a cutoff of 450 eV, real-space projectors, Gaussian smearing of 0.05 eV, the Γ point, and the Coulomb kernel cut off across the vacuum. The PAW files are O, Si_GW, H, Ga_d, C and N_GW. Each energy is the difference of two self-consistent total energies, with and without the hole (ΔSCF). The hole is spherical and has no spin, and the rest of the core is frozen. The runs are spin-polarised, with the total moment held at 1 μB. The electron leaves the slab. Our own classical correction turns the thin slab, with a hole in every cell, into a thick solid with one hole. It treats the hole as a charge in a layered dielectric (after Komsa and Pasquarello, Phys. Rev. Lett. 110, 095505, 2013), whose permittivity is the slab's own answer to a field in r²SCAN. With a hole the bands' fillings are held, with few or no empty bands, so VASP's warnings of too few bands and of their order are expected. The energy is minimised until a step gains under 3 meV, or for at most 21 steps (twice, if those still gain over 30), in PBEsol from the ground state's orbitals, and then in each other functional from the last one's. That aims at the state which grows out of the ground state, though where the hole pulls an empty level down, electrons can drift into it. Charges are Bader's, from critic2, and count the hole's own. They're only a rough guide to a shift, since a hole makes its atom's basin swell, and the border between two atoms of one element moves easily. So a species' gain of Bader electrons overstates what the hole draws from the slab, most of all where its atom is bonded to the surface. A bond here is a distance within about 0.4 Å of the sum of two covalent radii.", "scale": "The calculation gives only differences, so each functional is made to match one measured line of each element, which no shift depends on: Ga 2p3/2 at 1116.4 eV from the Fermi level in gallium (as given by the X-Ray Data Booklet), with HSE06 made to match r²SCAN on GaMe3 gas instead; N 1s at 405.52 eV in NH3 gas (as given by Jana and Herbert, 2023); C 1s at 290.84 eV in CH4 gas (as given by Wang and Chong, 2025); O 1s at 539.9 eV in H2O gas (as given by Ozaki et al., 2016); Si 2p3/2 at 107.1 eV in SiH4 gas (our estimate from the 107.3 eV that Ozaki et al., 2016 give for Si 2p, which we take for the doublet's centre). ", "known_errors": "Our lab check was on OH, water and small molecules on oxides, half of them on TiO₂. r²SCAN missed 14 measured shifts between two lines of one element in one sample by 0.30 eV on average, or 11% of their mean size (HSE06 by 0.31 eV and PBEsol by 0.29 eV), and by 1.1 at most, and had the right sign in 14 of the 14 of 0.2 eV or more. It missed 4 distances between lines of unlike elements by 0.34 eV on average, or 0.16% (HSE06 by 0.26 eV and PBEsol by 0.53 eV), and by 0.5 at most. That met our own marks. It had no case like this one, with such a species on this sort of substrate, so these values' errors may be larger. The scale of Ga is set in a metallic crystal, and carries over to other materials less well. On such scales r²SCAN's binding energies of gases were off from measurements by -0.1 to +0.1 eV for Sn, -1.2 to -0.3 eV for Ti, -1.1 to -0.3 eV for Cr, +0.3 to +0.4 eV for Fe and +0.2 to +0.9 eV for Co (at most 0.3%), and no other element was tested. A distance between such a line and another element's has that error too, and shifts between like compounds should be surer. On the molecules by which we chose the PAW files, r²SCAN's shifts differed on average from those of all-electron PySCF, whose whole core relaxes, by 0.04 eV for Ga (2%; 4 molecules; 0.29 eV in the final-state part alone), 0.04 eV for N (1%; 8 molecules; 0.02 eV in the final-state part alone), 0.05 eV for C (1%; 10 molecules; 0.03 eV in the final-state part alone), 0.03 eV for O (2%; 8 molecules; 0.05 eV in the final-state part alone) and 0.18 eV for Si (7%; 6 molecules; 0.11 eV in the final-state part alone). In tests on a few insulators and semiconductors, a line moved by 0.03 eV on average and 0.16 at most with the holes twice as far apart, at the same coverage (21 holes, in PBEsol); by 0.03 eV on average and 0.10 at most with a thicker slab (9 holes, in PBEsol); by 0.01 eV on average and 0.08 at most with a finer k-mesh (15 holes, in PBEsol); by 0.03 eV on average and 0.13 at most with a cutoff of 600 eV and exact projectors (9 holes, in r²SCAN). Between our thin slabs of one compound, the distance of the substrate's own lines from each other varies by up to about 0.4 eV (0.7 in SrTiO₃). No shift of a surface species from a free molecule was checked against measurements, and such a one also has the error of the face's vacuum level. The lines are for this coverage, and include the field of the species in the other cells. In three PBEsol tests outside metals, a quarter of the coverage moved a line by 0.14 to 0.37 eV, or 14 to 27% of the species' change to the vacuum level. A line also depends on its structure: bonds 0.02 Å shorter moved one molecule's Hf 4f by 0.22 eV.", "substrate": {"about": "Its own lines are of a hole on one atom near the clean slab's middle, which is only 4 Å under its outermost atoms, moved by their initial-state shifts to the mean of that element's atoms there.", "binding_energy_eV": {"Si 2p3/2": {"r²SCAN": 108.64, "HSE06": 108.69, "PBEsol": 108.4}, "O 1s": {"r²SCAN": 537.97, "HSE06": 537.95, "PBEsol": 537.94}}, "electronic_permittivity_in_the_slab's_middle_in_r²SCAN": 2.2, "change_of_the_vacuum_level_from_the_clean_face's_in_r²SCAN_eV": -0.55}, "lines": [{"line": "Ga 2p3/2", "atom": "Ga1", "which_is": "Ga in C4H11GaN2, bonded to 2 N, and to 2 O of the surface", "atoms_like_it_with_itself": 1, "bond_lengths_ang": {"N": [1.87, 1.87], "surface O": [1.8, 2.08]}, "height_over_the_clean_face's_outermost_heavy_atom_ang": 0.9, "binding_energy_eV": {"r²SCAN": 1123.61, "HSE06": 1123.72, "PBEsol": 1123.47}, "shifts": [{"from": "free Ga(NMe2)3's Ga bonded to 3 N", "eV": {"r²SCAN": 1.0, "HSE06": 1.02, "PBEsol": 0.99}, "initial-state_part_in_r²SCAN_eV": 1.27, "final-state_part_in_r²SCAN_eV": -0.27}], "in_r²SCAN": {"bader_charge_without_and_with_the_hole_e": [1.79, 2.14], "species'_gain_of_bader_electrons_with_the_hole": 0.26, "correction_for_the_hole's_images_already_included_eV": 2.17}}, {"line": "N 1s", "atom": "N2", "which_is": "N in C4H11GaN2, bonded to 2 C and Ga", "atoms_like_it_with_itself": 2, "bond_lengths_ang": {"C": [1.46, 1.47], "Ga": [1.87]}, "hydrogen_bonds": ["accepted from O, 1.65 Å from the H"], "height_over_the_clean_face's_outermost_heavy_atom_ang": 1.5, "binding_energy_eV": {"r²SCAN": 404.26, "HSE06": 404.31, "PBEsol": 404.47}, "shifts": [{"from": "free Ga(NMe2)3's N bonded to 2 C and Ga", "eV": {"r²SCAN": 0.73, "HSE06": 0.75, "PBEsol": 0.76}, "initial-state_part_in_r²SCAN_eV": 1.24, "final-state_part_in_r²SCAN_eV": -0.51}], "in_r²SCAN": {"bader_charge_without_and_with_the_hole_e": [-1.24, -1.18], "species'_gain_of_bader_electrons_with_the_hole": 0.19, "range_of_the_like_atoms'_initial-state_shifts_from_this_one_eV": [0.0, 0.26], "correction_for_the_hole's_images_already_included_eV": 2.22}}, {"line": "C 1s", "atom": "C3", "which_is": "C in C4H11GaN2, bonded to 2 H and N", "atoms_like_it_with_itself": 1, "bond_lengths_ang": {"H": [1.08, 1.09], "N": [1.38]}, "height_over_the_clean_face's_outermost_heavy_atom_ang": 1.5, "binding_energy_eV": {"r²SCAN": 290.24, "HSE06": 290.26, "PBEsol": 290.29}, "shifts": [{"from": "free Ga(NMe2)3's C bonded to 3 H and N", "eV": {"r²SCAN": -0.8, "HSE06": -0.8, "PBEsol": -0.74}, "initial-state_part_in_r²SCAN_eV": 0.54, "final-state_part_in_r²SCAN_eV": -1.34}], "in_r²SCAN": {"bader_charge_without_and_with_the_hole_e": [0.36, -0.68], "species'_gain_of_bader_electrons_with_the_hole": 0.17, "moment_without_and_with_the_hole_muB": [0.3, 0.21], "correction_for_the_hole's_images_already_included_eV": 2.23}}, {"line": "C 1s", "atom": "C4", "which_is": "C in C4H11GaN2, bonded to 3 H and N", "atoms_like_it_with_itself": 3, "bond_lengths_ang": {"H": [1.09, 1.1, 1.1], "N": [1.47]}, "height_over_the_clean_face's_outermost_heavy_atom_ang": 2.8, "binding_energy_eV": {"r²SCAN": 291.47, "HSE06": 291.5, "PBEsol": 291.47}, "shifts": [{"from": "free Ga(NMe2)3's C bonded to 3 H and N", "eV": {"r²SCAN": 0.43, "HSE06": 0.44, "PBEsol": 0.43}, "initial-state_part_in_r²SCAN_eV": 0.97, "final-state_part_in_r²SCAN_eV": -0.54}], "in_r²SCAN": {"bader_charge_without_and_with_the_hole_e": [0.34, -0.78], "species'_gain_of_bader_electrons_with_the_hole": 0.12, "range_of_the_like_atoms'_initial-state_shifts_from_this_one_eV": [-0.09, 0.11], "correction_for_the_hole's_images_already_included_eV": 2.31}}, {"line": "O 1s", "atom": "O5", "which_is": "surface O bonded to H and Si, and to Ga of the species", "atoms_like_it_with_itself": 1, "bond_lengths_ang": {"H": [0.98], "Si": [1.68], "species Ga": [2.08]}, "hydrogen_bonds": ["donated to O, 2.17 Å from the H"], "height_over_the_clean_face's_outermost_heavy_atom_ang": -0.1, "binding_energy_eV": {"r²SCAN": 539.62, "HSE06": 539.64, "PBEsol": 539.53}, "shifts": [{"from": "the substrate's own line", "eV": {"r²SCAN": 1.65, "HSE06": 1.69, "PBEsol": 1.59}, "initial-state_part_in_r²SCAN_eV": 1.67, "final-state_part_in_r²SCAN_eV": -0.02}], "in_r²SCAN": {"bader_charge_without_and_with_the_hole_e": [-1.46, -0.93], "correction_for_the_hole's_images_already_included_eV": 2.07}}, {"line": "O 1s", "atom": "O6", "which_is": "surface O bonded to Si, and to Ga of the species", "atoms_like_it_with_itself": 1, "bond_lengths_ang": {"Si": [1.59], "species Ga": [1.8]}, "height_over_the_clean_face's_outermost_heavy_atom_ang": -0.3, "binding_energy_eV": {"r²SCAN": 536.84, "HSE06": 536.82, "PBEsol": 536.9}, "shifts": [{"from": "the substrate's own line", "eV": {"r²SCAN": -1.13, "HSE06": -1.13, "PBEsol": -1.04}, "initial-state_part_in_r²SCAN_eV": -0.69, "final-state_part_in_r²SCAN_eV": -0.44}], "in_r²SCAN": {"bader_charge_without_and_with_the_hole_e": [-1.48, -0.83], "correction_for_the_hole's_images_already_included_eV": 2.06}}], "agreement_of_the_functionals": {"shifts_whose_sign_they_agree_on": 6, "shifts_whose_sign_they_disagree_on": 0, "their_mean_span": "0.06 eV, or 6% of the shifts' mean size"}, "clean_face's_top_atoms'_binding_energies_in_r²SCAN_eV": ["O bonded to H and Si, 0.3 Å deep: 538.52", "O bonded to 2 Si, 1.3 Å deep: 538.13", "O bonded to 2 Si, 1.9 Å deep: 538.04", "O bonded to 2 Si, 2.9 Å deep: 537.98"], "structure": {"about": "In Å, with z along the outward normal. The atoms with lines are numbered, and the rest of the species and the slab's nearest atoms follow.", "cell_ang": [[12.857, 0.0, 0.0], [-2.052, 12.692, 0.0], [0.0, 0.0, 23.0]], "atoms": ["Ga1 0.00 0.00 0.00", "N2 -0.16 1.75 0.65", "C3 -0.05 -2.76 0.67", "C4 -0.92 1.80 1.90", "O5 1.87 -0.06 -0.92", "O6 -1.32 -0.31 -1.18", "C 1.04 2.59 0.74", "H -1.25 2.83 2.09", "H -1.82 1.18 1.82", "H -0.35 1.46 2.77", "H 1.56 2.63 -0.21", "H 1.74 2.27 1.52", "H 0.73 3.62 0.98", "N 0.33 -1.50 1.06", "C 1.32 -1.42 2.12", "H -0.88 -2.83 -0.02", "H 0.08 -3.56 1.39", "H 1.50 -0.38 2.40", "H 2.28 -1.86 1.83", "H 0.97 -1.95 3.02", "H 2.16 -0.99 -0.90", "Si -1.58 -0.90 -2.63", "H -1.18 2.61 -0.32", "Si 2.23 0.74 -2.35", "H 1.36 -3.22 -0.59", "O 0.89 1.58 -2.62", "O 2.46 -0.42 -3.44", "O -1.08 0.18 -3.75", "O -0.75 -2.28 -2.82", "O -1.85 3.24 -0.78", "O -3.13 -1.28 -2.91", "O 3.49 1.72 -2.18", "O 2.10 -3.14 -1.25", "O -1.93 -4.60 -2.17", "Si -0.91 -3.84 -3.17", "Si -0.31 1.60 -3.73", "O -0.26 4.94 -2.14", "O 4.62 -1.60 -2.57"]}, "run_times": ["the ground state of a slab in VASP, in PBEsol and then r²SCAN and then HSE06, with its answer to a field (129 atoms): 2,369 s on 16 vCPUs (AMD EPYC).", "a core hole of a slab in VASP, in PBEsol and then r²SCAN and then HSE06, 6 runs (129 atoms): 1,097 to 1,468 s each on 16 vCPUs (AMD EPYC, Intel Xeon)."]}